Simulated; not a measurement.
{"formula": "NbPd12Ga3", "space_group": "P4/mmm", "property": "optical response and colour of a metal", "method": {"name": "r²SCAN", "program": "dft", "known_error": "In our tests on 21 metals, its reflectance near 633 nm missed the measured one by 4 percentage points in the median, but by 19 to 28 in copper, TiN and AuAl₂, and in an earlier test by 38 in VN."}, "notes": ["The spectrum is that of independent particles, without local fields or spin–orbit coupling. The free electrons' damping isn't calculated, but taken as 0.1 eV. The transitions between bands are smeared by 0.1 eV, and their lifetimes, which would smooth peaks and dips, are left out.", "A reflectance is a flat surface's at normal incidence, and the colour is that of its mirror reflection in daylight. They and ε are means over polarisations. The film is free-standing and has that mean ε, and the sunlight is AM1.5G. The sphere is far smaller than the wavelength, and a value for a range is a mean over photon energy.", "The lowest plasmon is taken as the first energy at which ε₁ rises through zero with an ε₂ under 2, or under 5 if that zero is sharp."], "structure": {"cell": {"a": 3.909, "c": 15.53}, "sites": [["Nb", "1a", 0, 0, 0], ["Pd", "1c", 0.5, 0.5, 0], ["Pd", "1d", 0.5, 0.5, 0.5], ["Pd", "2h", 0.5, 0.5, 0.2496], ["Pd", "4i", 0, 0.5, 0.1242], ["Pd", "4i", 0, 0.5, 0.3756], ["Ga", "1b", 0, 0, 0.5], ["Ga", "2g", 0, 0, 0.2585]], "relaxed_in": "r²SCAN", "starting_structure": "a calculated one from the Alexandria database"}, "values": {"unscreened_plasma_energy_of_free_electrons_eV": 3.18, "least_unscreened_plasma_energy_over_polarisations_eV": 2.32, "polarisation_of_plasmon_and_onset": "across c", "lowest_plasmon_eV": null, "interband_onset_eV": null, "reflectance_percent": {"450 nm": 59, "550 nm": 64, "633 nm": 65, "650 nm": 65}, "permittivity_at_633_nm": {"ε1": -4.4, "ε2": 38}, "interband_ε2": {"0.5 eV": 47, "0.75 eV": 39, "1 eV": 35, "1.25 eV": 37, "1.5 eV": 39, "2 eV": 36, "3 eV": 18, "5 eV": 6.2}, "plasmonic_quality_−ε1/ε2_at_633_nm": 0.11, "colour_CIELAB": {"L*": 84, "a*": -1, "b*": 4, "C*": 4}, "sunlight_absorbed_by_an_opaque_piece_percent": 38, "daylight_through_a_10_nm_film_percent": 14, "width_of_hyperbolic_range_eV": 0.0, "absorption_of_a_small_sphere_in_water_um2_per_um3": {"400 to 700 nm": 11, "700 to 1350 nm": 3.0}, "mean_interband_ε2_from_800_to_2500_nm": 38}, "ground_state": {"method": "r²SCAN", "program": "dft", "energy_above_hull_meV_per_atom": 28, "magnetic_order": "none"}, "notes_on_the_results": {"notes": ["The free electrons' plasma energy is 3.18 eV (3.5 across c and 2.3 along c). The plasmon is given for light polarised across c, where the crystal conducts best. That polarisation's ε₁ first rises through zero at 0.64 eV, but with an ε₂ of 40 that is too damped to count as a plasmon. That polarisation has no plasmon up to 24 eV.", "Up to 8 eV, the mean ε₂ of the transitions between bands has a local peak of 43 at 1.7 eV. For light polarised across c, the ε₂ of the transitions between bands is already over 1 at 0.3 eV, the lowest energy that is looked at, so no onset is given.", "At 633 nm, depending on the polarisation, it reflects 66% across c and 64% along c, a contrast of 2 points.", "The absorption of a small sphere of it in water has no strong, clear peak between 0.5 and 5 eV, but rises to 85 μm² per μm³ by 5 eV. The sphere's plasmon needs ε₁ near −3.5 and a small ε₂.", "From 0.37 eV to 0.63 eV, ε₁ is negative for one polarisation and positive for another, and that is the widest of several such stretches. But to count as hyperbolic it has to be larger in size than ε₂ in both, and no such range is 0.05 eV wide. Within that stretch it comes nearest at 0.50 eV, where ε is −14 + 53i across c and 14 + 58i along c."]}, "run_times": {"this_property": ["r²SCAN single point with independent-particle optics (16 atoms, 256 k-points, 128-point k-mesh for the optics, 273 bands, k·p interpolation between the k-points): 4.2 min on 4 vCPUs (Intel Xeon)."]}}